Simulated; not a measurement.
{"formula": "Y2Sc6Zr", "space_group": "P-62m", "property": "orbital make-up of the electronic states", "method": {"name": "r²SCAN, with Löwdin's projections of the states", "program": "our DFT code", "known_error": "In our tests on 61 crystals, our DFT code and VASP agreed within 0.05 eV on a centre and 1 point on a share nine times in ten, but another choice of orbitals often changes a share by 10 to 60% of itself, and typically moves a centre by 0.1 eV, or by 0.3 for an early metal's d and 0.7 for a metal's p."}, "notes": ["Our DFT code projects the states on free atoms' orbitals, made orthogonal by Löwdin's method, and our own script averages over energy, so counts and shares are approximate.", "A shell's centre is the mean energy of the middle 80% of its filled states, over all its element's atoms, and its marks are the means around their 10% and 90% points. Its count includes its share of the bonds, so a formally empty shell has one too.", "Energies are from the Fermi level, and states are counted down to −17 eV. A shell may have gaps between its marks, so its centre is a mean and needn't be a level. Weight in a distant band can pull a mark far out, and the centre too.", "Densities of states are of both spins, and are converged to about 5%, except beside narrow peaks and in dips. Those at the Fermi level are averaged over about 0.1 eV, so beside a steep edge they take in its tail.", "The rest of the states lies in shells that aren't named, such as most elements' outer s, or in no orbital, as between the atoms. Most metals' empty p shells aren't projected on, so their neighbours' counts and shares take in part of that weight.", "The d shells of Y and Sc are wide enough to take in part of the neighbours' states, so their weight in the filled states and at the Fermi level can be too high.", "The remaining notes are on the crystal's structure and ground state.", "r²SCAN can give a metal moments that are too large, or that the real one lacks, and can choose the wrong order."], "caution": "The crystal's structure or ground state is in some doubt; see the notes after the results.", "values": {"filled_shells": {"Y 4d": {"electrons_per_atom": 2.4, "centre_eV": -0.99, "lower_mark_eV": -2.2, "upper_mark_eV": -0.2}, "Sc 3d": {"electrons_per_atom": 1.8, "centre_eV": -0.85, "lower_mark_eV": -1.9, "upper_mark_eV": -0.2}, "Zr 4d": {"electrons_per_atom": 3.4, "centre_eV": -0.98, "lower_mark_eV": -2.1, "upper_mark_eV": -0.3}}, "states_at_the_fermi_level_per_eV_per_atom": 1.2, "mean_states_per_eV_per_atom_in_ranges_from_the_fermi_level": {"−1.5 to 0 eV": 1.26, "−0.3 to 0 eV": 1.22, "0 to 0.3 eV": 1.38, "0 to 1.5 eV": 1.43}, "shares_at_the_fermi_level_percent": {"Sc 3d": 56, "Y 4d": 22, "Zr 4d": 9, "the rest": 14}, "states_at_the_fermi_level_per_eV_per_atom_of_its_element": {"Y 4d": 1.18, "Sc 3d": 1.0, "Zr 4d": 0.93}}, "structure": {"cell": {"a": 9.115, "c": 3.287}, "sites": [["Y", "2c", "1/3", "2/3", 0], ["Sc", "3f", 0.2986, 0, 0], ["Sc", "3g", 0.6627, 0, 0.5], ["Zr", "1b", 0, 0, 0.5]], "relaxed_in": "r²SCAN", "starting_structure": "a calculated one from the Alexandria database"}, "ground_state": {"method": "r²SCAN", "program": "our DFT code", "energy_above_hull_meV_per_atom": 80, "magnetic_order": "ferrimagnetic"}, "notes_on_the_results": {"notes": ["Within 1.5 eV of the Fermi level the density of states, per eV and atom and averaged over about 0.1 eV, is highest (2.28) at +1.15 eV. Within 1.5 eV of the Fermi level it is lowest (0.56) at +0.70 eV.", "The remaining notes are on the crystal's structure and ground state.", "In its magnetic order, a distortion shifts atoms by up to 0.02 Å, which is averaged out in the structure that is given."]}, "run_times": {"this_property": ["Our DFT code, r²SCAN single point with density of states, 2 runs (9 atoms, 275 k-points, 1,620-point k-mesh for the density of states, spin-polarised): 4.7 to 7.3 min each on 16 vCPUs (Intel Xeon)."]}}